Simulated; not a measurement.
{"material": "amorphous SiO₂/largely crystalline HfO₂ with an oxide layer of 50% Li and 50% Ti", "family": "dipole layers between amorphous silica and largely crystalline hafnia", "design": {"dopant": "Li", "codopant": "Ti", "share": 50}, "added_cations_1e14_per_cm2": {"Li": 3.63, "Ti": 3.63}, "method": "Learned potentials made this structure. NEP89 quenched the two films, and PET-MAD relaxed them, and then, with every mass set to 25 u, melted the middle of the stack at 5000 K, held it at 3200 K for 4.5 ps, cooled it to 1400 K in 9 ps and then to 100 K, and relaxed it. r²SCAN at 500 eV (PAW, Γ point, dipole correction) then relaxed it for up to 12 steps, towards 0.12 eV/Å. Atoms tagged 0 stayed where the potentials put them, and those tagged 2 moved as one body. The undoped stacks' and crystalline oxides' values were calculated beforehand in the DFT code, with the same PAW files. A threshold shift is the vacuum step of a blank, which is the same stack with a layer of HfO₂, less this stack's.", "check_against_measurements": "This method missed its check: for six elements, differences between mean shifts were 0.32 V off, where 0.25 was allowed and predicting no change gives 0.44. That supports a large change's direction, and not its size. The other quantities are unchecked. No measured shift was compared for Li. Measured with Ti alone, in other stacks: about +0.25 V for 1 nm of its oxide (Maeng et al., Applied Physics Letters 96, 082905, 2010).", "limits": "There is no silicon channel, gate metal or fixed charge, and the layer was put at the interface by hand. The potentials have no explicit long-range electrostatics. PET-MAD's energies favour large dipoles more than r²SCAN's do, so it probably exaggerates differences between layers. The slab's free faces can set its gap. The melt's height is fixed by an assumed volume for each oxide, which the added thickness mostly repeats.", "note": "This is one small glass. Its step scatters from glass to glass by 0.6 to 1.2 V, depending on the layer, so only the mean of many is a prediction. A state's shares are as the DFT code divides it among the atoms, and another division would give other shares.", "zero_of_the_shifts": "The blank only adds HfO₂ to HfO₂, which should shift nothing, yet its vacuum step lies 0.26 ± 0.05 V from that of the stack with no layer, for an unknown cause. So the zero of these shifts is unsure by about that much, and those from the blank were mostly more negative than the measured ones.", "threshold_shift_of_all_cells_V": {"mean": -0.652, "standard_error": 0.075, "cells": 128, "mean_from_the_stack_with_no_layer": -0.387}, "r2SCAN": {"vacuum_step_hafnia_less_silica_eV": -1.253, "slab_gap_eV": 2.131, "highest_filled_state_shares": {"O": 0.93, "Si": 0.04, "Hf": 0.0, "Ti": 0.02, "Li": 0.02}, "lowest_empty_state_shares": {"O": 0.2, "Si": 0.01, "Hf": 0.03, "Ti": 0.76, "Li": 0.0}, "threshold_shift_V": 0.237, "largest_force_left_eV_per_angstrom": 0.112, "dopants": {"Li": {"effective_coordination_number": 2.99, "oxygen_bond_angstrom": 2.013, "share_of_its_oxygens_on_Si": 0.62, "share_of_its_oxygens_on_Hf": 0.62}, "Ti": {"effective_coordination_number": 4.25, "oxygen_bond_angstrom": 1.867, "share_of_its_oxygens_on_Si": 0.37, "share_of_its_oxygens_on_Hf": 0.79}}, "Si_O_Si_bridges": 40, "oxygens_on_one_Si": 17, "O_O_bonds": 0}, "structure_from_the_learned_potentials": {"cell_angstrom": [10.5, 10.5, 28.0], "elements": "O Si O O O Si Si Si Si O O Si O O O O Si O O O O O O Si O Si O O O O O Si O O O O Si O O Si O O Si O Si Si O O O Si Si Si Si O Si Si O Si O O O Si Si O O O O O O O O O O Hf O O O Hf Hf Hf O O O Hf O O O O Hf Hf Hf Hf O Hf Hf O O O O O Hf Hf O O O Hf Hf Hf O O O O O O O Hf O O O O O O O Hf O O Hf Hf Hf O O Hf O O O O Hf O O O O O O Hf O O Ti O Ti Li O O Ti Li O Li O Ti Li O O O", "tags": "100111011111110000011000110101110111101010111000010100011101000001110001222211122121211111112122112221212221222211121112211212122111221122112212111111111111111111", "positions_angstrom": [[5.241, 1.825, 10.551], [4.524, 10.298, 5.752], [1.972, 4.996, 6.298], [3.345, 0.175, 9.665], [1.373, 4.959, 10.214], [6.432, 3.462, 13.595], [3.104, 3.962, 6.869], [8.121, 6.732, 11.043], [6.283, 9.328, 10.839], [1.349, 7.709, 10.53], [1.364, 6.984, 12.814], [1.232, 8.492, 12.025], [2.826, 2.783, 10.353], [1.246, 1.961, 14.551], [4.598, 0.019, 7.39], [3.506, 0.895, 5.089], [0.924, 6.164, 6.764], [7.426, 4.479, 6.146], [9.435, 8.549, 8.462], [7.449, 8.211, 10.794], [6.981, 2.104, 12.854], [1.912, 10.171, 6.694], [0.801, 6.593, 8.333], [9.848, 1.529, 6.097], [10.17, 8.943, 12.734], [4.455, 5.098, 12.331], [3.828, 8.836, 5.528], [9.951, 1.481, 12.544], [4.62, 3.964, 6.202], [5.367, 3.312, 14.815], [3.359, 4.414, 13.352], [0.62, 6.377, 9.926], [3.237, 8.404, 8.047], [7.285, 1.289, 15.829], [5.107, 9.273, 11.957], [0.028, 5.414, 14.394], [3.687, 1.435, 10.641], [7.57, 10.186, 7.346], [5.157, 6.388, 13.02], [2.565, 8.672, 6.573], [9.12, 0.341, 9.734], [9.697, 3.078, 6.503], [10.175, 1.676, 14.143], [2.574, 9.133, 12.759], [3.935, 9.986, 12.852], [2.15, 1.126, 5.972], [9.974, 0.565, 7.41], [9.91, 5.659, 6.38], [6.497, 2.114, 6.733], [2.857, 4.372, 9.894], [7.138, 0.727, 6.162], [6.713, 1.837, 11.236], [8.919, 4.444, 6.851], [8.658, 4.427, 8.47], [4.135, 9.626, 8.675], [7.343, 4.276, 9.409], [5.478, 9.168, 9.438], [1.219, 6.555, 14.338], [6.092, 4.233, 8.348], [7.512, 2.913, 10.317], [2.488, 2.455, 6.868], [8.942, 10.105, 8.228], [6.124, 3.7, 6.804], [1.508, 7.546, 6.09], [8.492, 1.073, 5.317], [7.192, 5.584, 10.36], [7.104, 0.23, 11.174], [9.616, 6.421, 10.508], [3.309, 4.565, 8.334], [6.03, 0.002, 5.216], [0.724, 1.404, 5.24], [3.883, 5.218, 10.828], [3.5, 2.629, 21.093], [5.25, 3.746, 21.374], [0.003, 5.156, 20.892], [5.244, 5.116, 22.843], [0.006, 1.598, 17.483], [1.718, 1.606, 16.554], [7.104, 4.787, 18.77], [7.003, 1.162, 22.484], [7.001, 10.406, 20.902], [0.881, 6.636, 18.008], [1.749, 10.366, 22.856], [8.621, 2.309, 17.061], [6.998, 7.88, 21.085], [5.258, 9.415, 19.308], [1.646, 3.99, 19.222], [4.965, 0.503, 17.144], [6.086, 10.283, 15.674], [3.562, 10.191, 18.479], [10.454, 5.071, 18.74], [3.894, 4.736, 15.336], [3.488, 5.156, 20.892], [9.456, 8.876, 14.724], [8.754, 3.744, 21.377], [8.747, 5.119, 22.844], [1.701, 9.324, 19.048], [5.336, 3.737, 19.221], [8.756, 10.367, 22.854], [5.251, 10.367, 22.857], [5.248, 8.997, 21.384], [3.437, 3.565, 18.549], [3.497, 10.405, 20.9], [3.069, 3.241, 16.482], [0.003, 2.629, 21.095], [3.494, 6.408, 22.478], [1.751, 3.747, 21.381], [1.345, 8.366, 17.243], [0.002, 10.407, 20.896], [10.496, 7.881, 21.088], [5.254, 2.309, 22.903], [1.743, 7.56, 22.907], [8.798, 3.706, 19.23], [6.359, 6.641, 18.187], [8.445, 9.053, 19.209], [3.502, 1.16, 22.484], [8.734, 6.198, 18.795], [7.236, 3.811, 17.028], [7.373, 8.741, 14.543], [1.753, 2.309, 22.911], [5.248, 7.557, 22.906], [9.884, 4.302, 16.9], [7.692, 1.204, 18.458], [6.995, 6.41, 22.473], [5.294, 6.369, 15.626], [6.993, 5.155, 20.888], [8.267, 7.723, 17.627], [8.748, 8.997, 21.38], [0.002, 1.158, 22.484], [2.183, 10.242, 16.641], [3.538, 8.233, 17.425], [6.832, 6.74, 14.136], [7.004, 2.63, 21.09], [8.744, 7.559, 22.904], [6.833, 9.102, 17.183], [2.834, 1.618, 18.429], [1.746, 8.997, 21.381], [3.496, 7.88, 21.093], [5.677, 4.03, 12.266], [3.907, 5.332, 17.521], [1.747, 5.117, 22.854], [8.752, 2.31, 22.91], [9.777, 8.818, 16.838], [10.496, 6.411, 22.477], [7.472, 4.621, 14.159], [3.482, 0.986, 12.215], [4.771, 6.884, 17.319], [9.769, 0.264, 14.857], [9.8, 0.031, 11.371], [0.23, 0.381, 19.108], [0.91, 9.98, 10.992], [9.292, 2.821, 14.926], [6.983, 10.158, 18.91], [5.89, 2.479, 16.449], [4.593, 10.218, 14.3], [0.69, 8.911, 9.093], [2.451, 6.071, 15.231], [9.144, 4.79, 15.298], [2.54, 2.568, 13.204], [0.742, 7.902, 15.148], [8.119, 6.687, 12.658], [8.359, 6.574, 15.725]]}, "structure_after_r2SCAN": {"cell_angstrom": [10.5, 10.5, 28.0], "elements": "O Si O O O Si Si Si Si O O Si O O O O Si O O O O O O Si O Si O O O O O Si O O O O Si O O Si O O Si O Si Si O O O Si Si Si Si O Si Si O Si O O O Si Si O O O O O O O O O O Hf O O O Hf Hf Hf O O O Hf O O O O Hf Hf Hf Hf O Hf Hf O O O O O Hf Hf O O O Hf Hf Hf O O O O O O O Hf O O O O O O O Hf O O Hf Hf Hf O O Hf O O O O Hf O O O O O O Hf O O Ti O Ti Li O O Ti Li O Li O Ti Li O O O", "tags": "100111011111110000011000110101110111101010111000010100011101000001110001222211122121211111112122112221212221222211121112211212122111221122112212111111111111111111", "positions_angstrom": [[5.174, 1.617, 10.423], [4.524, 10.298, 5.752], [1.972, 4.996, 6.298], [3.234, 0.108, 9.618], [1.18, 4.79, 10.086], [6.029, 3.238, 13.443], [3.104, 3.962, 6.869], [8.061, 6.605, 11.133], [6.186, 9.203, 10.862], [1.318, 7.562, 10.501], [1.227, 6.763, 12.73], [1.078, 8.312, 11.971], [2.781, 2.731, 10.298], [0.886, 1.643, 14.45], [4.598, 0.019, 7.39], [3.506, 0.895, 5.089], [0.924, 6.164, 6.764], [7.426, 4.479, 6.146], [9.435, 8.549, 8.462], [7.309, 8.046, 10.88], [6.694, 1.941, 12.733], [1.912, 10.171, 6.694], [0.801, 6.593, 8.333], [9.848, 1.529, 6.097], [10.002, 8.706, 12.584], [4.159, 5.024, 12.256], [3.828, 8.836, 5.528], [9.695, 1.27, 12.397], [4.62, 3.964, 6.202], [4.945, 3.044, 14.634], [3.031, 4.388, 13.267], [0.527, 6.277, 9.894], [3.237, 8.404, 8.047], [6.878, 0.883, 15.674], [4.965, 9.233, 11.934], [-0.248, 5.002, 14.143], [3.6, 1.36, 10.582], [7.57, 10.186, 7.346], [4.975, 6.287, 12.845], [2.565, 8.672, 6.573], [9.016, 0.391, 9.678], [9.697, 3.078, 6.503], [9.829, 1.364, 14.009], [2.399, 8.982, 12.703], [3.723, 9.882, 12.78], [2.15, 1.126, 5.972], [9.974, 0.565, 7.41], [9.91, 5.659, 6.38], [6.497, 2.114, 6.733], [2.718, 4.314, 9.829], [7.138, 0.727, 6.162], [6.634, 1.669, 11.116], [8.919, 4.444, 6.851], [8.658, 4.427, 8.47], [4.135, 9.626, 8.675], [7.338, 4.196, 9.407], [5.449, 9.11, 9.431], [0.891, 6.192, 14.173], [6.092, 4.233, 8.348], [7.438, 2.784, 10.249], [2.488, 2.455, 6.868], [8.942, 10.105, 8.228], [6.124, 3.7, 6.804], [1.508, 7.546, 6.09], [8.492, 1.073, 5.317], [7.18, 5.411, 10.47], [7.07, 0.068, 11.136], [9.54, 6.383, 10.519], [3.309, 4.565, 8.334], [6.03, 0.002, 5.216], [0.724, 1.404, 5.24], [3.613, 5.264, 10.773], [2.947, 1.972, 20.854], [4.698, 3.089, 21.135], [-0.549, 4.499, 20.653], [4.691, 4.46, 22.604], [-0.427, 1.165, 17.29], [1.316, 1.181, 16.445], [6.597, 4.291, 18.561], [6.45, 0.506, 22.245], [6.448, 9.75, 20.663], [0.282, 6.188, 17.802], [1.196, 9.71, 22.617], [8.178, 1.889, 16.977], [6.445, 7.223, 20.846], [4.708, 8.664, 19.088], [1.116, 3.421, 18.981], [4.799, -0.104, 17.275], [5.76, 9.846, 15.58], [3.058, 9.669, 18.362], [9.964, 4.558, 18.535], [3.493, 4.444, 15.273], [2.936, 4.5, 20.654], [9.087, 8.539, 14.51], [8.201, 3.088, 21.138], [8.194, 4.463, 22.605], [1.202, 8.749, 18.836], [4.855, 3.172, 19.005], [8.203, 9.71, 22.615], [4.698, 9.711, 22.618], [4.695, 8.341, 21.145], [2.972, 3.193, 18.356], [2.944, 9.748, 20.661], [2.635, 2.91, 16.318], [-0.55, 1.973, 20.856], [2.941, 5.751, 22.239], [1.198, 3.09, 21.142], [0.95, 7.834, 16.992], [-0.551, 9.751, 20.657], [9.944, 7.225, 20.849], [4.701, 1.653, 22.664], [1.19, 6.903, 22.668], [8.288, 3.117, 18.952], [5.975, 6.16, 18.069], [7.93, 8.528, 19.009], [2.949, 0.504, 22.245], [8.256, 5.644, 18.654], [6.75, 3.353, 16.825], [7.004, 8.459, 14.424], [1.2, 1.653, 22.672], [4.696, 6.901, 22.667], [9.449, 3.872, 16.684], [7.329, 0.584, 18.26], [6.443, 5.754, 22.234], [4.925, 6.047, 15.479], [6.44, 4.499, 20.649], [7.942, 7.225, 17.476], [8.196, 8.341, 21.141], [-0.55, 0.502, 22.245], [1.744, 9.804, 16.505], [3.076, 7.806, 17.202], [6.539, 6.453, 14.071], [6.452, 1.974, 20.851], [8.191, 6.903, 22.666], [6.376, 8.436, 16.97], [2.534, 1.176, 18.182], [1.194, 8.341, 21.142], [2.943, 7.224, 20.855], [5.269, 3.84, 12.14], [3.573, 5.002, 17.409], [1.194, 4.461, 22.615], [8.199, 1.654, 22.672], [9.361, 8.454, 16.642], [9.944, 5.755, 22.238], [7.095, 4.366, 13.982], [3.317, 0.894, 12.142], [4.453, 6.582, 17.189], [9.396, -0.071, 14.649], [9.639, -0.179, 11.255], [-0.59, -0.422, 18.768], [0.777, 9.832, 10.919], [8.864, 2.47, 14.724], [6.381, 9.62, 18.643], [5.484, 2.125, 16.186], [4.258, 10.088, 14.277], [0.714, 8.793, 9.062], [2.014, 5.784, 15.257], [8.831, 4.395, 15.056], [2.183, 2.352, 13.086], [0.281, 7.496, 14.953], [8.072, 6.567, 12.76], [8.033, 6.149, 15.596]]}, "run_times": ["melt and quench of 2 cells with the learned potential PET-MAD, 64 runs (162 atoms): 2,114 to 5,623 s each on 4 vCPUs (AMD EPYC, Intel Xeon).", "r²SCAN relaxation, 128 runs (162 atoms): 72 to 1,006 s each on 16 vCPUs (AMD EPYC, Intel Xeon).", "HSE06 single point, 4 runs (162 atoms): 407 to 1,090 s each on 16 vCPUs (AMD EPYC, Intel Xeon)."]}